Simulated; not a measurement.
{"series": "Core levels of the products of the adsorption of SiCl4 on hydroxylated crystalline oxides", "what_changes": "the oxide", "about": "These values are gathered from the members' own records, and the series may have further members that aren't given here. A pair of members is compared in the methods that have both. The methods disagree on it if two put it in opposite orders, each by more than any stated margin, and it's otherwise too close to tell if one is within that margin. Signs are counted likewise. A percentage is null where the mean size is within the margin. Agreement between methods doesn't show that they're right.", "quantities": [{"quantity": "Si 2p3/2 binding energy from the clean face's vacuum level, in eV", "methods_and_checks": ["Plane-wave PAW DFT in VASP 6.6.1, as the difference of total energies with and without a core hole, corrected on a surface for the hole's periodic images. Each functional takes the same structure, which r²SCAN+rVV10 in our DFT code relaxed, mostly from a learned potential's proposal. Each element's binding energies are tied to one measured line, so the functionals' agreement on their size shows little, and it's their changes between members that test them. The runs have a frozen core, and on our test molecules r²SCAN's 2p shifts of Al, Si, P and S were on average 6 to 7% larger than all-electron PySCF's, by up to 0.6 eV, and some metals' were off by as large a share or more. A small shift whose initial- and final-state parts nearly cancel can be off by a larger one. A member with unlike atoms of an element gives the sort that its note names. Unless the quantity names an element, that atom can be of another element from one member to the next, as the one that binds comes first. Outside metals each face has its own zero, its vacuum level, so a change of binding energy between faces includes that of their potentials, and spectra wouldn't show it as it stands. Members can differ in their site and coverage, and their own records have the known errors."], "members": [{"member": "hydroxylated wurtzite ZnO(0001), with 5.6 bridging OH per nm²", "note": "2p3/2 of Si in Cl3Si, bonded to 3 Cl, and to O of the surface; its own record has a doubt; its sort is unchecked against measurements", "r²SCAN": 106.48, "HSE06": 106.56, "PBEsol": 106.26}, {"member": "hydroxylated hexagonal La₂O₃(0001), with 10.0 OH per nm²", "note": "2p3/2 of Si in Cl3Si, bonded to 3 Cl, and to O of the surface; its own record has a doubt; its sort is unchecked against measurements. Its energy was slow to settle, as La₂O₃'s is without a hole too.", "r²SCAN": 106.72, "HSE06": 106.78, "PBEsol": 106.51}, {"member": "hydroxylated monoclinic HfO₂(-111), with 2.3 terminal OH and 2.3 bridging OH per nm²", "note": "2p3/2 of Si in Cl3Si, bonded to 3 Cl, and to 2 O of the surface; its sort is unchecked against measurements", "r²SCAN": 108.53, "HSE06": 108.64, "PBEsol": 108.26}], "agreement": {"margin": 0.1, "all methods": {"on_each_member's_sign": {"agree": 3, "disagree": 0}, "on_each_pair's_order": {"agree": 3, "disagree": 0}}, "HSE06 against r²SCAN": {"on_each_member's_sign": {"agree": 3, "disagree": 0}, "on_each_pair's_order": {"agree": 3, "disagree": 0}, "mean_difference": 0.0833, "mean_absolute_difference_as_percent_of_the_mean_size": 0.1, "mean_absolute_difference_in_changes_between_members_as_percent_of_their_mean_size": 2.4}, "PBEsol against r²SCAN": {"on_each_member's_sign": {"agree": 3, "disagree": 0}, "on_each_pair's_order": {"agree": 3, "disagree": 0}, "mean_difference": -0.233, "mean_absolute_difference_as_percent_of_the_mean_size": 0.2, "mean_absolute_difference_in_changes_between_members_as_percent_of_their_mean_size": 2.9}}}, {"quantity": "shift from free SiCl4's Si bonded to 4 Cl, in eV", "methods_and_checks": ["Plane-wave PAW DFT in VASP 6.6.1, as the difference of total energies with and without a core hole, corrected on a surface for the hole's periodic images. Each functional takes the same structure, which r²SCAN+rVV10 in our DFT code relaxed, mostly from a learned potential's proposal. Each element's binding energies are tied to one measured line, so the functionals' agreement on their size shows little, and it's their changes between members that test them. The runs have a frozen core, and on our test molecules r²SCAN's 2p shifts of Al, Si, P and S were on average 6 to 7% larger than all-electron PySCF's, by up to 0.6 eV, and some metals' were off by as large a share or more. A small shift whose initial- and final-state parts nearly cancel can be off by a larger one. A member with unlike atoms of an element gives the sort that its note names. Unless the quantity names an element, that atom can be of another element from one member to the next, as the one that binds comes first. Outside metals each face has its own zero, its vacuum level, so a change of binding energy between faces includes that of their potentials, and spectra wouldn't show it as it stands. Members can differ in their site and coverage, and their own records have the known errors."], "members": [{"member": "hydroxylated wurtzite ZnO(0001), with 5.6 bridging OH per nm²", "note": "2p3/2 of Si in Cl3Si, bonded to 3 Cl, and to O of the surface; counted from free SiCl4's Si bonded to 4 Cl; its own record has a doubt; its sort is unchecked against measurements", "r²SCAN": -3.72, "HSE06": -3.72, "PBEsol": -3.73}, {"member": "hydroxylated hexagonal La₂O₃(0001), with 10.0 OH per nm²", "note": "2p3/2 of Si in Cl3Si, bonded to 3 Cl, and to O of the surface; counted from free SiCl4's Si bonded to 4 Cl; its own record has a doubt; its sort is unchecked against measurements. Its energy was slow to settle, as La₂O₃'s is without a hole too.", "r²SCAN": -3.48, "HSE06": -3.5, "PBEsol": -3.47}, {"member": "hydroxylated monoclinic HfO₂(-111), with 2.3 terminal OH and 2.3 bridging OH per nm²", "note": "2p3/2 of Si in Cl3Si, bonded to 3 Cl, and to 2 O of the surface; counted from free SiCl4's Si bonded to 4 Cl; its sort is unchecked against measurements", "r²SCAN": -1.67, "HSE06": -1.63, "PBEsol": -1.73}], "agreement": {"margin": 0.1, "all methods": {"on_each_member's_sign": {"agree": 3, "disagree": 0}, "on_each_pair's_order": {"agree": 3, "disagree": 0}}, "HSE06 against r²SCAN": {"on_each_member's_sign": {"agree": 3, "disagree": 0}, "on_each_pair's_order": {"agree": 3, "disagree": 0}, "mean_difference": 0.00667, "mean_absolute_difference_as_percent_of_the_mean_size": 0.7, "mean_absolute_difference_in_changes_between_members_as_percent_of_their_mean_size": 2.9}, "PBEsol against r²SCAN": {"on_each_member's_sign": {"agree": 3, "disagree": 0}, "on_each_pair's_order": {"agree": 3, "disagree": 0}, "mean_difference": -0.02, "mean_absolute_difference_as_percent_of_the_mean_size": 0.9, "mean_absolute_difference_in_changes_between_members_as_percent_of_their_mean_size": 3.4}}}, {"quantity": "Cl 2p3/2 binding energy from the clean face's vacuum level, in eV", "methods_and_checks": ["Plane-wave PAW DFT in VASP 6.6.1, as the difference of total energies with and without a core hole, corrected on a surface for the hole's periodic images. Each functional takes the same structure, which r²SCAN+rVV10 in our DFT code relaxed, mostly from a learned potential's proposal. Each element's binding energies are tied to one measured line, so the functionals' agreement on their size shows little, and it's their changes between members that test them. The runs have a frozen core, and on our test molecules r²SCAN's 2p shifts of Al, Si, P and S were on average 6 to 7% larger than all-electron PySCF's, by up to 0.6 eV, and some metals' were off by as large a share or more. A small shift whose initial- and final-state parts nearly cancel can be off by a larger one. A member with unlike atoms of an element gives the sort that its note names. Unless the quantity names an element, that atom can be of another element from one member to the next, as the one that binds comes first. Outside metals each face has its own zero, its vacuum level, so a change of binding energy between faces includes that of their potentials, and spectra wouldn't show it as it stands. Members can differ in their site and coverage, and their own records have the known errors."], "members": [{"member": "hydroxylated wurtzite ZnO(0001), with 5.6 bridging OH per nm²", "note": "2p3/2 of Cl, bonded to Zn of the surface; its own record has a doubt; its sort is unchecked against measurements", "r²SCAN": 201.27, "HSE06": 201.21, "PBEsol": 201.32}, {"member": "hydroxylated hexagonal La₂O₃(0001), with 10.0 OH per nm²", "note": "2p3/2 of Cl, bonded to La of the surface; its own record has a doubt; its sort is unchecked against measurements. Its energy was slow to settle, as La₂O₃'s is without a hole too.", "r²SCAN": 201.06, "HSE06": 201.0, "PBEsol": 201.19}, {"member": "hydroxylated monoclinic HfO₂(-111), with 2.3 terminal OH and 2.3 bridging OH per nm²", "note": "2p3/2 of Cl, bonded to Hf of the surface; its sort is unchecked against measurements", "r²SCAN": 202.73, "HSE06": 202.72, "PBEsol": 202.81}], "agreement": {"margin": 0.1, "all methods": {"on_each_member's_sign": {"agree": 3, "disagree": 0}, "on_each_pair's_order": {"agree": 3, "disagree": 0}}, "HSE06 against r²SCAN": {"on_each_member's_sign": {"agree": 3, "disagree": 0}, "on_each_pair's_order": {"agree": 3, "disagree": 0}, "mean_difference": -0.0433, "mean_absolute_difference_as_percent_of_the_mean_size": 0.0, "mean_absolute_difference_in_changes_between_members_as_percent_of_their_mean_size": 3.0}, "PBEsol against r²SCAN": {"on_each_member's_sign": {"agree": 3, "disagree": 0}, "on_each_pair's_order": {"agree": 3, "disagree": 0}, "mean_difference": 0.0867, "mean_absolute_difference_as_percent_of_the_mean_size": 0.0, "mean_absolute_difference_in_changes_between_members_as_percent_of_their_mean_size": 4.8}}}, {"quantity": "shift from free SiCl4's Cl bonded to Si, in eV", "methods_and_checks": ["Plane-wave PAW DFT in VASP 6.6.1, as the difference of total energies with and without a core hole, corrected on a surface for the hole's periodic images. Each functional takes the same structure, which r²SCAN+rVV10 in our DFT code relaxed, mostly from a learned potential's proposal. Each element's binding energies are tied to one measured line, so the functionals' agreement on their size shows little, and it's their changes between members that test them. The runs have a frozen core, and on our test molecules r²SCAN's 2p shifts of Al, Si, P and S were on average 6 to 7% larger than all-electron PySCF's, by up to 0.6 eV, and some metals' were off by as large a share or more. A small shift whose initial- and final-state parts nearly cancel can be off by a larger one. A member with unlike atoms of an element gives the sort that its note names. Unless the quantity names an element, that atom can be of another element from one member to the next, as the one that binds comes first. Outside metals each face has its own zero, its vacuum level, so a change of binding energy between faces includes that of their potentials, and spectra wouldn't show it as it stands. Members can differ in their site and coverage, and their own records have the known errors."], "members": [{"member": "hydroxylated wurtzite ZnO(0001), with 5.6 bridging OH per nm²", "note": "2p3/2 of Cl, bonded to Zn of the surface; counted from free SiCl4's Cl bonded to Si; its own record has a doubt; its sort is unchecked against measurements", "r²SCAN": -5.44, "HSE06": -5.51, "PBEsol": -5.38}, {"member": "hydroxylated hexagonal La₂O₃(0001), with 10.0 OH per nm²", "note": "2p3/2 of Cl, bonded to La of the surface; counted from free SiCl4's Cl bonded to Si; its own record has a doubt; its sort is unchecked against measurements. Its energy was slow to settle, as La₂O₃'s is without a hole too.", "r²SCAN": -5.66, "HSE06": -5.72, "PBEsol": -5.5}, {"member": "hydroxylated monoclinic HfO₂(-111), with 2.3 terminal OH and 2.3 bridging OH per nm²", "note": "2p3/2 of Cl, bonded to Hf of the surface; counted from free SiCl4's Cl bonded to Si; its sort is unchecked against measurements", "r²SCAN": -3.98, "HSE06": -4.0, "PBEsol": -3.89}], "agreement": {"margin": 0.1, "all methods": {"on_each_member's_sign": {"agree": 3, "disagree": 0}, "on_each_pair's_order": {"agree": 3, "disagree": 0}}, "HSE06 against r²SCAN": {"on_each_member's_sign": {"agree": 3, "disagree": 0}, "on_each_pair's_order": {"agree": 3, "disagree": 0}, "mean_difference": -0.05, "mean_absolute_difference_as_percent_of_the_mean_size": 1.0, "mean_absolute_difference_in_changes_between_members_as_percent_of_their_mean_size": 3.0}, "PBEsol against r²SCAN": {"on_each_member's_sign": {"agree": 3, "disagree": 0}, "on_each_pair's_order": {"agree": 3, "disagree": 0}, "mean_difference": 0.103, "mean_absolute_difference_as_percent_of_the_mean_size": 2.1, "mean_absolute_difference_in_changes_between_members_as_percent_of_their_mean_size": 6.0}}}, {"quantity": "shift from the substrate's own line, of a surface atom that the species has changed, in eV", "methods_and_checks": ["Plane-wave PAW DFT in VASP 6.6.1, as the difference of total energies with and without a core hole, corrected on a surface for the hole's periodic images. Each functional takes the same structure, which r²SCAN+rVV10 in our DFT code relaxed, mostly from a learned potential's proposal. Each element's binding energies are tied to one measured line, so the functionals' agreement on their size shows little, and it's their changes between members that test them. The runs have a frozen core, and on our test molecules r²SCAN's 2p shifts of Al, Si, P and S were on average 6 to 7% larger than all-electron PySCF's, by up to 0.6 eV, and some metals' were off by as large a share or more. A small shift whose initial- and final-state parts nearly cancel can be off by a larger one. A member with unlike atoms of an element gives the sort that its note names. Unless the quantity names an element, that atom can be of another element from one member to the next, as the one that binds comes first. Outside metals each face has its own zero, its vacuum level, so a change of binding energy between faces includes that of their potentials, and spectra wouldn't show it as it stands. Members can differ in their site and coverage, and their own records have the known errors."], "members": [{"member": "hydroxylated wurtzite ZnO(0001), with 5.6 bridging OH per nm²", "note": "2p3/2 of surface Zn bonded to 3 O, and to Cl of the species; its own record has a doubt; its sort is unchecked against measurements. Its polar slab has a field that, by a PBEsol test of one ending, lowers the top's lines against the substrate's own by roughly 0.2 eV, which can be most of a shift.", "r²SCAN": 0.05, "HSE06": 0.08, "PBEsol": 0.02}, {"member": "hydroxylated hexagonal La₂O₃(0001), with 10.0 OH per nm²", "note": "1s of surface O bonded to 2 La, and to Si of the species; its own record has a doubt; its sort is unchecked against measurements. Its energy was slow to settle, as La₂O₃'s is without a hole too.", "r²SCAN": 2.18, "HSE06": 2.2, "PBEsol": 2.01}, {"member": "hydroxylated monoclinic HfO₂(-111), with 2.3 terminal OH and 2.3 bridging OH per nm²", "note": "4f7/2 of surface Hf bonded to 6 O, and to Cl of the species; its sort is unchecked against measurements", "r²SCAN": 0.33, "HSE06": 0.35, "PBEsol": 0.3}], "agreement": {"margin": 0.1, "all methods": {"on_each_member's_sign": {"agree": 2, "disagree": 0, "too_close_to_tell": 1}, "on_each_pair's_order": {"agree": 3, "disagree": 0}}, "HSE06 against r²SCAN": {"on_each_member's_sign": {"agree": 2, "disagree": 0, "too_close_to_tell": 1}, "on_each_pair's_order": {"agree": 3, "disagree": 0}, "mean_difference": 0.0233, "mean_absolute_difference_as_percent_of_the_mean_size": 2.7, "mean_absolute_difference_in_changes_between_members_as_percent_of_their_mean_size": 0.5}, "PBEsol against r²SCAN": {"on_each_member's_sign": {"agree": 2, "disagree": 0, "too_close_to_tell": 1}, "on_each_pair's_order": {"agree": 3, "disagree": 0}, "mean_difference": -0.0767, "mean_absolute_difference_as_percent_of_the_mean_size": 9.0, "mean_absolute_difference_in_changes_between_members_as_percent_of_their_mean_size": 6.6}}}]}